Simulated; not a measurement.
{"formula": "FeB", "space_group": "Cmcm", "property": "phonon spectrum", "method": {"name": "harmonic phonons by finite displacements in r²SCAN", "program": "The DFT code for the forces and phonopy 4.13 for the interpolation, with our own scripts for the force constants and sums", "known_error": "In our tests on crystals that r²SCAN makes magnetic metals, the highest optical frequency at Γ, without any longitudinal shift, was typically 4% from the measured one and at worst 19% (12 crystals), but it gave a stable ferromagnet (hcp Co) a large imaginary mode in two programs."}, "notes": ["The force constants are from frozen waves at 12 distinct wavevectors, on a superlattice that is at least 8 Å across.", "The electrons are smeared by 0.15 eV, which weakens any anomaly that comes from the Fermi surface.", "On a superlattice under 10 Å across the displacements may be off by 5% or more, since it has few of the long waves on which they rest.", "The sums over the modes are given whether or not the crystal survives to each temperature, and leave out anharmonicity, thermal expansion, the electrons' part and the spins' part.", "The k-points can move a metal's low modes far: in our tests a denser mesh raised one by half in one metal, and made a large imaginary one real in another.", "An instability that the Fermi surface causes between the calculated wavevectors could be missed, as could a weak one to a uniform strain.", "The Debye temperature is that of a Debye spectrum with the same mean frequency, and can lie far from the usual one, which rests on the sound waves.", "The dispersion's lines are in the reciprocal axes of the conventional cell, and run from Γ up to the wave that doubles the primitive cell. A point with * is interpolated, which is least sure for the lowest branches, and can make a real mode imaginary. On a superlattice under 10 Å across, a low mode with * can be off by half or more, as one was in our test of HfVGe.", "Wavevectors q are in the reciprocal axes of the conventional cell.", "The remaining notes are on the crystal's structure and ground state.", "r²SCAN can give a metal moments that are too large, or that the real one lacks, and can choose the wrong order."], "structure": {"cell": {"a": 2.905, "b": 7.593, "c": 2.922}, "sites": [["Fe", "4c", 0, 0.1457, 0.25], ["B", "4c", 0, 0.4336, 0.25]], "relaxed_in": "r²SCAN", "starting_structure": "a calculated one from the Materials Project"}, "values": {"has_imaginary_modes": false, "highest_frequency_cm-1": 820, "optical_frequencies_at_gamma_cm-1": [249, 257, 329, 490, 536, 537, 548, 666, 817], "frequencies_at_zone_boundary_cm-1": {"q = (1, 0, 0)": [183, 196, 199, 203, 256, 283, 464, 475, 529, 547, 657, 816], "q = (1, 0, 1/2)": [196, 196, 225, 225, 302, 302, 518, 518, 536, 536, 778, 778], "q = (1/2, 1/2, 0)": [202, 220, 231, 240, 280, 284, 462, 499, 568, 576, 625, 798], "q = (1/2, 1/2, 1/2)": [211, 211, 261, 261, 285, 285, 483, 483, 558, 558, 758, 758], "q = (0, 0, 1/2)": [216, 216, 232, 232, 240, 240, 502, 502, 526, 526, 776, 776]}, "dispersion_cm-1": {"(ζ, 0, 0)": {"ζ = 0": [0, 0, 0, 249, 257, 329, 490, 536, 537, 548, 666, 817], "ζ = 1/4*": [137, 138, 196, 235, 249, 312, 488, 516, 548, 563, 637, 812], "ζ = 1/2": [193, 218, 230, 232, 253, 302, 461, 503, 551, 584, 627, 798], "ζ = 3/4*": [193, 193, 200, 216, 251, 303, 468, 480, 561, 565, 643, 806], "ζ = 1": [183, 196, 199, 203, 256, 283, 464, 475, 529, 547, 657, 816]}, "(0, ζ, 0)": {"ζ = 0": [0, 0, 0, 249, 257, 329, 490, 536, 537, 548, 666, 817], "ζ = 1/4*": [57, 58, 91, 246, 256, 324, 488, 528, 536, 547, 664, 817], "ζ = 1/2": [109, 112, 174, 236, 250, 308, 483, 507, 533, 546, 660, 817], "ζ = 3/4*": [154, 159, 218, 231, 237, 286, 477, 479, 530, 546, 657, 816], "ζ = 1": [183, 196, 199, 203, 256, 283, 464, 475, 529, 547, 657, 816]}, "(0, 0, ζ)": {"ζ = 0": [0, 0, 0, 249, 257, 329, 490, 536, 537, 548, 666, 817], "ζ = 1/8*": [65, 74, 119, 246, 258, 323, 494, 529, 537, 543, 668, 819], "ζ = 1/4*": [128, 141, 194, 236, 258, 304, 502, 516, 533, 536, 687, 819], "ζ = 3/8*": [184, 196, 218, 227, 251, 275, 504, 504, 525, 532, 729, 807], "ζ = 1/2": [216, 216, 232, 232, 240, 240, 502, 502, 526, 526, 776, 776]}}, "density_of_states": {"bin_width_cm-1": 50, "percent_of_modes": [0, 1, 2, 7, 21, 17, 2, 0, 0, 12, 12, 9, 2, 3, 2, 4, 5]}, "mean_frequency_cm-1": 415, "mean_frequency_by_element_cm-1": {"Fe": 248, "B": 582}, "debye_temperature_of_the_mean_frequency_K": 796, "widest_gap_cm-1": 130, "branch_groups": [{"branches": 6, "range_cm-1": [0, 329], "kinetic_energy_percent": {"Fe": 96}}, {"branches": 4, "range_cm-1": [459, 584], "kinetic_energy_percent": {"B": 94}}, {"branches": 2, "range_cm-1": [624, 820], "kinetic_energy_percent": {"B": 99}}], "zero_point_energy_meV_per_atom": 77.2, "vibrational_free_energy_meV_per_atom": {"50 K": 77, "100 K": 77, "200 K": 71, "298 K": 59, "600 K": -13, "1000 K": -161}, "vibrational_entropy_J_per_K_mol_atoms": {"50 K": 0.3, "100 K": 2.3, "200 K": 8.8, "298 K": 15.0, "600 K": 29.4, "1000 K": 41.4}, "isochoric_heat_capacity_J_per_K_mol_atoms": {"50 K": 1.0, "100 K": 5.7, "200 K": 13.3, "298 K": 17.8, "600 K": 22.7, "1000 K": 24.1}, "isochoric_specific_heat_at_298_K_J_per_g_K": 0.534, "mean_on_site_force_constant_N_per_m": {"Fe": 222, "B": 228}, "rms_displacement_along_one_axis_at_298_K_Å": {"Fe": 0.055, "B": 0.064}, "rms_displacement_along_one_axis_at_0_K_Å": {"Fe": 0.036, "B": 0.054}, "rms_displacement_by_axis_at_298_K_Å": {"Fe": {"a": 0.055, "b": 0.051, "c": 0.058}, "B": {"a": 0.066, "b": 0.067, "c": 0.058}}}, "measured": ["Measured on FeB (Pnma): heat capacity 50.21 J/(mol K) (298.15 K).", "Measured on FeB (orthorhombic, Pnma): heat capacity 50.2 J/(mol K) (298.15 K).", "Measured on FeB (Pnma): standard entropy 27.7 J/(mol K), or 13.85 J/(K·mol of atoms).", "Measured on FeB (Pnma): standard entropy 27.7 J/(mol K) (298 K).", "Measured on FeB (orthorhombic, Pnma): standard entropy 13.8 J/(K·mol of atoms) (298.15 K)."], "ground_state": {"method": "r²SCAN", "program": "dft", "energy_above_hull_meV_per_atom": 0, "magnetic_order": "ferromagnetic"}, "notes_on_the_results": {"notes": ["The zone's boundary is listed only where a wave doubles the cell. The softest mode there has 88% of its kinetic energy on Fe and 12% on B, and moves the atoms mostly along c. Fe moves furthest.", "The forces are those of its calculated ferromagnetic order at 0 K."]}, "run_times": {"this_property": ["r²SCAN single point, 43 runs (spin-polarised): from 54 s (4 atoms, 4,480 k-points) to 8.9 min (16 atoms, 1,120 k-points) on 16 vCPUs, summing to 3.4 h.", "phonopy, phonon spectrum and thermal properties from given force constants (4 atoms): 2 s on 4 vCPUs (AMD EPYC).", "phonopy, phonon density of states from given force constants (4 atoms): 1 s on 4 vCPUs (AMD EPYC).", "phonopy, phonon dispersion from given force constants (4 atoms): 1 s on 4 vCPUs (AMD EPYC).", "Together these used 55 vCPU-hours."]}}